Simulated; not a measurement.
{"formula": "Ba2Ag5Al4Ge", "space_group": "Amm2", "property": "Bader charges", "method": {"name": "r²SCAN, with Bader's analysis of the density", "program": "our DFT code", "known_error": "In our tests on over 100 crystals, our DFT code's and VASP's mean charges of an element differed by 0.01 e in the median, and by about 0.3 e at most, in perchlorates, where our DFT code's match a calculation with all the electrons."}, "notes": ["Sites are numbered by element in the order of the structure's list, and are given only where an element's atoms differ by 0.05 e or more.", "A Bader charge is not an oxidation state: in a salt it's usually smaller, and in an alloy it also counts how the atoms share the space.", "Our own script averages the atoms' charges, and gives any maximum of the density on a bond between two like atoms of a non-metal or metalloid to those atoms.", "Electrons between the atoms, as in an electride, count as an atom's unless the density has a maximum there."], "structure": {"cell": {"a": 5.51, "b": 11.083, "c": 8.73}, "sites": [["Ba", "2a", 0, 0, 0], ["Ba", "2b", 0.5, 0, 0.3609], ["Ag", "2a", 0, 0, 0.6039], ["Ag", "4d", 0, 0.2003, 0.4003], ["Ag", "4e", 0.5, 0.1995, 0.9491], ["Al", "8f", 0.2486, 0.2041, 0.6732], ["Ge", "2b", 0.5, 0, 0.7595]], "relaxed_in": "r²SCAN", "starting_structure": "a calculated one, made by putting other elements into a structure from the Materials Project or the Crystallography Open Database and relaxing it with the learned potential PET-OMat"}, "values": {"mean_charges_e": {"Ba": 1.26, "Ag": -1.12, "Al": 1.06, "Ge": -1.18}, "charges_of_unlike_sites_e": {"Ag1": -0.96, "Ag2": -1.19, "Ag3": -1.12}, "mean_basin_volumes_Å3": {"Ba": 28.5, "Ag": 26.5, "Al": 12.8, "Ge": 25.9}}, "ground_state": {"method": "r²SCAN", "program": "our DFT code", "energy_above_hull_meV_per_atom": 13, "magnetic_order": "none"}, "run_times": {"this_property": ["Our DFT code, r²SCAN single point with Bader charges (12 atoms, 336 k-points): 21 s on 16 vCPUs (AMD EPYC)."]}}